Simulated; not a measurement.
{"material": "TiN(001) on ZnAl₂O₄(001) (spinel structure)", "family": "metal films on oxides and halides", "design": {"metal": "TiN(001)", "substrate": "ZnAl2O4(001)"}, "interface": "TiN(001) on ZnAl₂O₄(001) (spinel structure)", "metal_structure": "rock salt", "model": "A clean film on a clean face, at 0 K. It is strained to a common cell with at least six of its atoms to a layer, and never to a smaller one or a multiple of that, even where the two lattices match, so it usually meets the face at many different sites. The work of adhesion is the work to part them, or twice the metal's surface energy if that is less. The contact angle follows from it by the Young–Dupré equation.", "method": "r²SCAN+rVV10 with PAW at 450 eV, in the DFT code. The learned potential PET-MAD searched for the face's reconstruction and the film's placing, and DFT relaxed the lowest that it found, with the ceramic's lower half held and the film's outer layers rigid. There is no dipole correction. The metal's surface energy is for the film's own strain, by r²SCAN+rVV10, with its own PAW datasets and a smooth cutoff centred on 510 eV. The crystal was strained in the plane as the film is, and its planes' spacing was relaxed. A slab of eight such planes, with one cell in the plane and so no room to reconstruct, was relaxed, and counted from that crystal. With no strain that method gives 1.77 J/m², against 1.78 at 450 eV in the DFT code. Each material's crystal, the ceramic's surface energy and an insulator's band edges were calculated once beforehand, and aren't among this design's timed runs. The crystals and edges are from the DFT code, and a surface energy whose method isn't given above is from the DFT code.", "check_against_measurements": {"summary": "The work of adhesion was compared with published wetting, mostly read at second hand (Harding 1970, Ogino 1973, Li 1992, Gladkikh 2015, and others). Nearly all is of liquid drops, whose works were divided by 0.78, the median ratio of the liquids' measured tensions to the calculated surface energies. On 46 pairs, changes were 0.73 J/m² off, against 0.84 for predicting none, but changes of substrate alone were no better than predicting none, and Fe, Co and Ni on silica came out about 1 J/m² too low. So the least change is supported only for a change of metal. A single contact angle, fitted to all pairs, does better, at 0.60. Pairs that reacted in the laboratory were left out, though some are allowed here, such as Ti on MgO. The angle was not scored, and the height and the barrier are unchecked. Three pairs that were found later, on Y₂O₃ and BaTiO₃, were missed by 0.4 to 0.6 J/m², and leave those figures nearly as they are. Only 16 of the listed crystals were compared, so the rest are unchecked, as are films of Sb, Bi and compounds.", "properties": {"work of adhesion": {"bar": "missed, with an error in a change of 0.73 J/m² where at most 0.45 was allowed, and 73% of signs right where 80% were needed", "least_change_taken_as_resolved": "0.8 J/m²"}}, "failed": {"a work of adhesion's change between two substrates": "an error in a change of 0.68 J/m², against a bar of 0.45 and 0.60 for predicting no change"}}, "warnings": ["This face is polar, so half of its outermost plane was moved to the slab's other side. A real one may be compensated otherwise.", "The film is perfectly ordered, and none of its elements is let gather at a face. Its contact angle is only formal."], "caution": "Some of these results are doubtful; see the notes after them.", "work_of_adhesion_J_per_m2": 2.37, "work_to_part_J_per_m2": 2.37, "work_to_part_before_sides_relax_J_per_m2": 2.64, "work_to_part_by_PET_MAD_J_per_m2": 1.79, "given_back_as_sides_relax_J_per_m2": {"film": 0.07, "ceramic": 0.2}, "contact_angle_degrees": 55, "metal_surface_energy_J_per_m2": 1.5, "ceramic_surface_energy_mean_of_both_faces_J_per_m2": 1.85, "first_layer_above_highest_ceramic_atom_angstrom": 2.08, "first_layer_to_nearest_ceramic_atom": {"N–Zn": {"least_angstrom": 2.14, "mean_angstrom": 3.16, "film_atoms": 8, "film_atoms_near_the_least": 2, "near_means_within_angstrom": 0.35}, "N–O": {"least_angstrom": 2.72, "mean_angstrom": 2.84, "film_atoms": 8, "film_atoms_near_the_least": 8, "near_means_within_angstrom": 0.35}, "N–Al": {"least_angstrom": 2.04, "mean_angstrom": 2.8, "film_atoms": 8, "film_atoms_near_the_least": 4, "near_means_within_angstrom": 0.35}, "Ti–Zn": {"least_angstrom": 3.05, "mean_angstrom": 3.16, "film_atoms": 8, "film_atoms_near_the_least": 6, "near_means_within_angstrom": 0.35}, "Ti–O": {"least_angstrom": 2.15, "mean_angstrom": 2.23, "film_atoms": 8, "film_atoms_near_the_least": 8, "near_means_within_angstrom": 0.35}, "Ti–Al": {"least_angstrom": 2.99, "mean_angstrom": 3.01, "film_atoms": 8, "film_atoms_near_the_least": 8, "near_means_within_angstrom": 0.35}}, "in_the_top_angstrom_of_a_cell_of_the_bare_face": "8 O, 2 Zn and 4 Al", "area_angstrom2": 65.0, "film_principal_strains": [-0.046, -0.046], "angle_as_laid_between_film_shortest_in_plane_bond_and_face_shortest_repeat_degrees": 0.0, "k_mesh": [3, 3, 1], "electron_barrier_with_HSE06_edges_eV": 1.37, "ceramic_HSE06_gap_on_its_mesh_eV": 6.05, "barrier_range_over_the_middle_atoms_eV": 0.56, "barrier_definition": "The bulk's HSE06 conduction edge, lined up on the electrostatic potential at the slab's middle atoms, less the slab's r²SCAN+rVV10 Fermi level. The range is the span of those atoms' line-ups. That span is between single sites of a thin, relaxed slab, and isn't the mean's error. In 173 test designs the innermost atoms alone moved the mean by at most about 0.25 eV.", "bulk_HSE06_and_r2SCAN_edges_seconds_on_16_CPUs": 11, "structure_relaxed_by_PET_MAD": {"cell_angstrom": [[5.701, 5.701, 0.0], [-5.701, 5.701, 0.0], [0.0, 0.0, 25.853]], "elements": ["Zn", "O", "O", "O", "O", "Al", "Al", "Al", "Al", "O", "O", "O", "O", "Zn", "Zn", "O", "O", "O", "O", "Al", "Al", "Al", "Al", "O", "O", "O", "O", "Zn", "Zn", "O", "O", "O", "O", "Al", "Al", "Al", "Al", "O", "O", "O", "O", "Zn", "Zn", "O", "O", "O", "O", "Al", "Al", "Al", "Al", "O", "O", "O", "O", "Zn", "Ti", "Ti", "Ti", "Ti", "Ti", "Ti", "Ti", "Ti", "N", "N", "N", "N", "N", "N", "N", "N", "Ti", "Ti", "Ti", "Ti", "Ti", "Ti", "Ti", "Ti", "N", "N", "N", "N", "N", "N", "N", "N", "Ti", "Ti", "Ti", "Ti", "Ti", "Ti", "Ti", "Ti", "N", "N", "N", "N", "N", "N", "N", "N", "Ti", "Ti", "Ti", "Ti", "Ti", "Ti", "Ti", "Ti", "N", "N", "N", "N", "N", "N", "N", "N"], "positions_angstrom": [[-1.383, 1.423, 5.756], [-0.003, 11.272, 5.501], [0.003, 5.433, 5.569], [-0.006, 8.817, 5.57], [0.001, 2.979, 5.5], [-1.391, 9.946, 5.832], [-1.383, 4.301, 5.815], [1.389, 4.306, 5.831], [1.381, 9.949, 5.815], [2.937, 5.52, 5.778], [-2.939, 5.522, 5.758], [2.761, 3.028, 5.777], [-2.764, 3.028, 5.759], [1.392, 1.43, 5.75], [-0.0, 7.126, 6.504], [1.598, 4.288, 7.665], [-4.108, 4.261, 7.643], [4.101, 4.26, 7.666], [-1.594, 4.288, 7.643], [-2.833, 8.549, 7.783], [2.829, 8.551, 7.751], [2.831, 5.701, 7.784], [-2.83, 5.699, 7.75], [-1.552, 7.122, 7.805], [4.068, 7.128, 7.784], [-4.069, 7.121, 7.783], [1.55, 7.128, 7.806], [-0.0, 9.976, 8.729], [-0.0, 4.276, 8.729], [-2.848, 8.334, 9.679], [2.849, 8.409, 9.635], [-2.847, 5.842, 9.635], [2.849, 5.917, 9.678], [-4.288, 7.106, 9.648], [1.411, 7.147, 9.683], [-1.41, 7.104, 9.682], [-1.412, 1.446, 9.646], [-0.011, 2.676, 9.853], [0.012, 8.382, 9.871], [0.011, 0.174, 9.852], [-0.011, 5.869, 9.871], [2.857, 5.654, 11.654], [-2.848, 4.275, 10.774], [-1.271, 7.174, 11.723], [-1.269, 1.376, 11.72], [1.273, 1.473, 11.717], [1.274, 7.077, 11.722], [0.046, 11.387, 11.721], [-0.039, 5.68, 11.732], [0.044, 8.572, 11.732], [-0.042, 2.864, 11.721], [1.269, 4.273, 11.842], [1.237, 9.978, 11.837], [-1.265, 9.978, 11.842], [-1.233, 4.273, 11.837], [2.85, 2.898, 11.653], [1.425, 15.678, 14.002], [1.453, 12.815, 13.981], [-1.448, 18.515, 13.983], [-1.46, 15.678, 13.966], [-1.448, 12.842, 13.981], [4.282, 15.679, 14.003], [-4.235, 15.68, 13.967], [1.454, 18.543, 13.983], [2.854, 14.257, 13.838], [-2.847, 17.104, 13.888], [-0.001, 17.112, 13.819], [-0.001, 14.245, 13.821], [0.008, 11.412, 13.82], [0.008, 19.946, 13.82], [-2.847, 14.252, 13.888], [2.854, 17.099, 13.838], [2.851, 17.1, 16.054], [2.851, 14.254, 16.054], [0.001, 19.953, 16.038], [0.0, 17.102, 16.037], [0.0, 14.252, 16.038], [0.001, 11.402, 16.038], [-2.85, 17.102, 16.074], [-2.85, 14.251, 16.074], [1.425, 15.676, 16.101], [1.426, 12.827, 16.084], [-1.422, 18.528, 16.085], [-1.421, 15.676, 16.089], [-1.422, 12.824, 16.084], [4.28, 15.676, 16.102], [-4.275, 15.676, 16.089], [1.426, 18.525, 16.085], [1.428, 15.678, 18.241], [1.428, 12.827, 18.241], [-1.422, 18.528, 18.241], [-1.422, 15.678, 18.241], [-1.422, 12.827, 18.241], [4.278, 15.678, 18.241], [-4.273, 15.678, 18.241], [1.428, 18.528, 18.241], [2.853, 14.252, 18.241], [-2.848, 17.103, 18.241], [0.003, 17.103, 18.241], [0.003, 14.252, 18.241], [0.003, 11.402, 18.241], [0.003, 19.953, 18.241], [-2.848, 14.252, 18.241], [2.853, 17.103, 18.241], [2.853, 17.103, 20.353], [2.853, 14.252, 20.353], [0.003, 19.953, 20.353], [0.003, 17.103, 20.353], [0.003, 14.252, 20.353], [0.003, 11.402, 20.353], [-2.848, 17.103, 20.353], [-2.848, 14.252, 20.353], [1.428, 15.678, 20.353], [1.428, 12.827, 20.353], [-1.422, 18.528, 20.353], [-1.422, 15.678, 20.353], [-1.422, 12.827, 20.353], [4.278, 15.678, 20.353], [-4.273, 15.678, 20.353], [1.428, 18.528, 20.353]]}, "structure_relaxed_by_DFT": {"cell_angstrom": [[5.701, 5.701, 0.0], [-5.701, 5.701, 0.0], [0.0, 0.0, 25.853]], "elements": ["Zn", "O", "O", "O", "O", "Al", "Al", "Al", "Al", "O", "O", "O", "O", "Zn", "Zn", "O", "O", "O", "O", "Al", "Al", "Al", "Al", "O", "O", "O", "O", "Zn", "Zn", "O", "O", "O", "O", "Al", "Al", "Al", "Al", "O", "O", "O", "O", "Zn", "Zn", "O", "O", "O", "O", "Al", "Al", "Al", "Al", "O", "O", "O", "O", "Zn", "Ti", "Ti", "Ti", "Ti", "Ti", "Ti", "Ti", "Ti", "N", "N", "N", "N", "N", "N", "N", "N", "Ti", "Ti", "Ti", "Ti", "Ti", "Ti", "Ti", "Ti", "N", "N", "N", "N", "N", "N", "N", "N", "Ti", "Ti", "Ti", "Ti", "Ti", "Ti", "Ti", "Ti", "N", "N", "N", "N", "N", "N", "N", "N", "Ti", "Ti", "Ti", "Ti", "Ti", "Ti", "Ti", "Ti", "N", "N", "N", "N", "N", "N", "N", "N"], "positions_angstrom": [[-1.383, 1.423, 5.756], [-0.003, 11.272, 5.501], [0.003, 5.433, 5.569], [-0.006, 8.817, 5.57], [0.001, 2.979, 5.5], [-1.391, 9.946, 5.832], [-1.383, 4.301, 5.815], [1.389, 4.306, 5.831], [1.381, 9.949, 5.815], [2.937, 5.52, 5.778], [-2.939, 5.522, 5.758], [2.761, 3.028, 5.777], [-2.764, 3.028, 5.759], [1.392, 1.43, 5.75], [-0.0, 7.126, 6.504], [1.598, 4.288, 7.665], [-4.108, 4.261, 7.643], [4.101, 4.26, 7.666], [-1.594, 4.288, 7.643], [-2.833, 8.549, 7.783], [2.829, 8.551, 7.751], [2.831, 5.701, 7.784], [-2.83, 5.699, 7.75], [-1.552, 7.122, 7.805], [4.068, 7.128, 7.784], [-4.069, 7.121, 7.783], [1.55, 7.128, 7.806], [0.0, 9.976, 8.729], [0.0, 4.276, 8.729], [-2.849, 8.336, 9.663], [2.847, 8.409, 9.617], [-2.849, 5.841, 9.616], [2.847, 5.914, 9.664], [-4.289, 7.106, 9.664], [1.41, 7.145, 9.695], [-1.413, 7.105, 9.695], [-1.414, 1.444, 9.665], [-0.013, 2.673, 9.818], [0.01, 8.379, 9.838], [0.01, 0.176, 9.819], [-0.012, 5.872, 9.838], [2.852, 5.648, 11.656], [-2.851, 4.275, 10.776], [-1.274, 7.17, 11.672], [-1.272, 1.378, 11.664], [1.27, 1.47, 11.663], [1.272, 7.08, 11.672], [0.04, 11.379, 11.7], [-0.04, 5.673, 11.711], [0.038, 8.577, 11.71], [-0.042, 2.87, 11.7], [1.268, 4.273, 11.789], [1.229, 9.978, 11.794], [-1.271, 9.977, 11.79], [-1.231, 4.272, 11.794], [2.846, 2.901, 11.656], [1.41, 15.674, 13.974], [1.449, 12.801, 13.946], [-1.453, 18.502, 13.947], [-1.47, 15.674, 13.932], [-1.452, 12.849, 13.946], [4.288, 15.677, 13.975], [-4.234, 15.677, 13.932], [1.45, 18.55, 13.947], [2.849, 14.254, 13.8], [-2.852, 17.102, 13.868], [-0.003, 17.11, 13.753], [-0.003, 14.24, 13.752], [0.0, 11.41, 13.752], [0.0, 19.942, 13.753], [-2.852, 14.249, 13.868], [2.849, 17.097, 13.8], [2.849, 17.092, 15.996], [2.849, 14.259, 15.996], [-0.008, 19.952, 15.962], [0.005, 17.099, 15.962], [0.005, 14.252, 15.962], [-0.008, 11.399, 15.962], [-2.852, 17.106, 16.03], [-2.852, 14.245, 16.03], [1.421, 15.675, 16.093], [1.422, 12.824, 16.066], [-1.424, 18.525, 16.067], [-1.425, 15.676, 16.076], [-1.424, 12.826, 16.067], [4.276, 15.676, 16.093], [-4.278, 15.676, 16.076], [1.422, 18.526, 16.067], [1.424, 15.675, 18.234], [1.424, 12.825, 18.234], [-1.427, 18.526, 18.234], [-1.427, 15.675, 18.234], [-1.427, 12.825, 18.234], [4.274, 15.675, 18.234], [-4.277, 15.675, 18.234], [1.424, 18.526, 18.234], [2.849, 14.25, 18.234], [-2.852, 17.1, 18.234], [-0.002, 17.1, 18.234], [-0.002, 14.25, 18.234], [-0.002, 11.4, 18.234], [-0.002, 19.951, 18.234], [-2.852, 14.25, 18.234], [2.849, 17.1, 18.234], [2.849, 17.1, 20.346], [2.849, 14.25, 20.346], [-0.002, 19.951, 20.346], [-0.002, 17.1, 20.346], [-0.002, 14.25, 20.346], [-0.002, 11.4, 20.346], [-2.852, 17.1, 20.346], [-2.852, 14.25, 20.346], [1.424, 15.675, 20.346], [1.424, 12.825, 20.346], [-1.427, 18.526, 20.346], [-1.427, 15.675, 20.346], [-1.427, 12.825, 20.346], [4.274, 15.675, 20.346], [-4.277, 15.675, 20.346], [1.424, 18.526, 20.346]]}, "notes_on_the_results": {"warnings": ["To fit the cell, the film's area is reduced by over 5%. The metal's surface energy is that strained film's. The comparison with measurements used unstrained ones, so it doesn't test this one.", "The work to part, the contact angle and any cap on the work of adhesion are the strained film's too. A thick film or a drop would shed the strain, and its values would need a less strained cell."]}, "run_times": ["search of a film's placings with PET-MAD (120 atoms): 61 s on 16 vCPUs (AMD EPYC).", "r²SCAN+rVV10 relaxation of a slab, 5 runs (56 to 120 atoms): 41 to 238 s each on 16 vCPUs (AMD EPYC, Intel Xeon).", "r²SCAN+rVV10 levels of a slab (120 atoms): 73 s on 16 vCPUs (AMD EPYC).", "r²SCAN+rVV10 relaxation of a metal's crystal and slab, 2 runs (16 atoms): 23 to 81 s each on 16 vCPUs (AMD EPYC, Intel Xeon)."]}